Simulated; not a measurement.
{"material": "amorphous SiO₂/largely crystalline HfO₂ with an oxide layer of 75% Al and 25% Ti", "family": "dipole layers between amorphous silica and largely crystalline hafnia", "design": {"dopant": "Al", "codopant": "Ti", "share": 25}, "added_cations_1e14_per_cm2": {"Al": 5.44, "Ti": 1.81}, "method": "Learned potentials made this structure. NEP89 quenched the two films, and PET-MAD relaxed them, and then, with every mass set to 25 u, melted the middle of the stack at 5000 K, held it at 3200 K for 4.5 ps, cooled it to 1400 K in 9 ps and then to 100 K, and relaxed it. r²SCAN at 500 eV (PAW, Γ point, dipole correction) then relaxed it for up to 12 steps, towards 0.12 eV/Å. Atoms tagged 0 stayed where the potentials put them, and those tagged 2 moved as one body. The undoped stacks' and crystalline oxides' values were calculated beforehand in the DFT code, with the same PAW files. A threshold shift is the vacuum step of a blank, which is the same stack with a layer of HfO₂, less this stack's.", "check_against_measurements": "This method missed its check: for six elements, differences between mean shifts were 0.32 V off, where 0.25 was allowed and predicting no change gives 0.44. That supports a large change's direction, and not its size. The other quantities are unchecked. Measured with Al alone, in other stacks: +40 mV for each 10¹⁴/cm² (Suarez-Segovia et al., IEEE Electron Device Letters), and +0.12 V for 0.56 nm of its oxide (Zheng et al., IEEE Transactions on Electron Devices, 2022). Measured with Ti alone, in other stacks: about +0.25 V for 1 nm of its oxide (Maeng et al., Applied Physics Letters 96, 082905, 2010).", "limits": "There is no silicon channel, gate metal or fixed charge, and the layer was put at the interface by hand. The potentials have no explicit long-range electrostatics. PET-MAD's energies favour large dipoles more than r²SCAN's do, so it probably exaggerates differences between layers. The slab's free faces can set its gap. The melt's height is fixed by an assumed volume for each oxide, which the added thickness mostly repeats.", "note": "This is one small glass. Its step scatters from glass to glass by 0.6 to 1.2 V, depending on the layer, so only the mean of many is a prediction. A state's shares are as the DFT code divides it among the atoms, and another division would give other shares.", "zero_of_the_shifts": "The blank only adds HfO₂ to HfO₂, which should shift nothing, yet its vacuum step lies 0.26 ± 0.05 V from that of the stack with no layer, for an unknown cause. So the zero of these shifts is unsure by about that much, and those from the blank were mostly more negative than the measured ones.", "threshold_shift_of_all_cells_V": {"mean": 0.167, "standard_error": 0.069, "cells": 128, "mean_from_the_stack_with_no_layer": 0.431}, "r2SCAN": {"vacuum_step_hafnia_less_silica_eV": -0.076, "slab_gap_eV": 3.325, "highest_filled_state_shares": {"Si": 0.0, "O": 0.95, "Hf": 0.05, "Al": 0.0, "Ti": 0.0}, "lowest_empty_state_shares": {"Si": 0.02, "O": 0.19, "Hf": 0.02, "Al": 0.01, "Ti": 0.77}, "threshold_shift_V": -0.321, "largest_force_left_eV_per_angstrom": 0.079, "dopants": {"Al": {"effective_coordination_number": 4.48, "oxygen_bond_angstrom": 1.825, "share_of_its_oxygens_on_Si": 0.5, "share_of_its_oxygens_on_Hf": 0.58}, "Ti": {"effective_coordination_number": 3.65, "oxygen_bond_angstrom": 1.831, "share_of_its_oxygens_on_Si": 0.3, "share_of_its_oxygens_on_Hf": 0.6}}, "Si_O_Si_bridges": 39, "oxygens_on_one_Si": 18, "O_O_bonds": 0}, "structure_from_the_learned_potentials": {"cell_angstrom": [10.5, 10.5, 30.0], "elements": "Si O O Si Si Si Si O O Si Si O Si O O O O O O Si O O Si O O O O Si O Si O Si O O O O O O Si O O O Si O Si O Si Si O Si O Si Si O O Si O O O O O O O Si O Si O O O O O O O O O O Hf O O O O O O Hf Hf O Hf Hf Hf Hf O Hf O O Hf Hf Hf O O O O O O Hf Hf O O O O O O O Hf O O Hf O O O O O Hf O Hf O O O O O O O Hf O Hf O Hf Hf O O O Hf O Hf Hf Al O Ti O O Al O O O Ti O O Al O O Al O O O Al Al", "tags": "111001111100101010001101100110101000101010111000011100101001101101110101111211211211111112111211211121221121112122111221211122121221121121112211111111111111111111111", "positions_angstrom": [[10.214, 0.064, 11.449], [4.472, 4.601, 10.793], [3.437, 7.741, 11.007], [3.596, 3.694, 6.84], [5.059, 10.08, 8.66], [0.76, 2.502, 16.952], [2.372, 2.904, 14.604], [0.294, 9.547, 12.619], [8.347, 10.415, 14.607], [2.589, 6.827, 12.008], [6.963, 6.134, 8.427], [6.933, 4.547, 8.718], [8.377, 1.064, 13.442], [4.485, 0.013, 5.45], [6.681, 4.46, 19.072], [4.47, 0.942, 7.964], [0.842, 1.201, 11.351], [0.477, 1.61, 8.107], [4.698, 9.013, 7.512], [1.615, 8.083, 7.299], [2.508, 4.486, 14.858], [10.156, 5.713, 9.604], [4.222, 6.594, 6.793], [9.37, 2.33, 13.464], [7.947, 3.606, 11.024], [10.227, 4.294, 7.449], [6.672, 10.283, 8.827], [4.251, 9.084, 11.431], [2.334, 2.49, 13.068], [5.058, 1.201, 6.447], [9.588, 6.571, 14.631], [3.952, 9.093, 6.048], [9.965, 10.229, 9.898], [4.401, 7.62, 5.512], [2.312, 8.982, 6.09], [0.42, 6.954, 7.226], [1.749, 5.923, 11.022], [8.428, 6.353, 7.725], [4.268, 3.251, 9.896], [5.656, 6.439, 7.535], [8.209, 7.75, 12.214], [4.059, 3.789, 8.388], [1.717, 2.507, 11.596], [3.061, 2.447, 10.637], [7.186, 3.232, 9.66], [4.502, 2.638, 5.996], [7.608, 0.792, 7.928], [0.862, 3.185, 7.924], [8.03, 2.126, 8.799], [6.844, 7.413, 11.398], [5.708, 0.453, 15.004], [0.762, 4.841, 10.404], [9.959, 5.845, 7.966], [2.048, 3.235, 6.824], [8.708, 0.275, 12.048], [10.395, 0.1, 8.361], [6.943, 7.069, 9.799], [1.39, 3.783, 9.351], [3.802, 5.15, 6.192], [4.323, 9.95, 10.07], [3.391, 9.737, 12.627], [8.996, 0.065, 7.498], [1.014, 2.505, 15.356], [4.996, 5.059, 12.216], [0.916, 9.347, 8.1], [3.729, 5.27, 18.215], [5.724, 2.537, 9.983], [5.79, 8.623, 11.745], [6.688, 1.162, 6.612], [0.619, 3.762, 11.615], [2.917, 7.122, 7.708], [6.226, 6.054, 12.079], [4.032, 5.316, 19.825], [1.417, 3.843, 19.99], [7.731, 6.797, 18.638], [6.836, 0.273, 24.55], [6.033, 6.348, 19.668], [8.345, 10.0, 19.848], [8.766, 6.05, 22.91], [7.996, 2.625, 17.672], [9.595, 1.946, 19.651], [10.03, 4.009, 22.169], [5.501, 6.182, 15.164], [6.332, 10.137, 19.734], [8.523, 4.597, 18.099], [0.415, 8.583, 15.06], [3.122, 1.268, 19.084], [2.222, 8.268, 19.251], [0.261, 2.419, 21.1], [5.364, 5.85, 23.42], [9.22, 7.615, 20.802], [5.668, 2.302, 21.577], [4.7, 1.181, 17.712], [3.677, 9.441, 23.378], [5.98, 2.808, 17.95], [10.436, 5.917, 21.537], [7.703, 7.628, 22.204], [0.944, 6.702, 19.621], [6.447, 1.709, 19.692], [3.705, 2.067, 15.113], [6.748, 4.851, 24.394], [2.648, 10.029, 17.829], [0.468, 7.55, 22.674], [5.596, 9.892, 23.36], [0.881, 9.76, 16.653], [6.339, 8.252, 20.503], [7.51, 2.716, 22.46], [0.548, 9.159, 19.698], [4.5, 4.109, 17.461], [4.093, 2.663, 20.237], [2.088, 2.513, 22.295], [6.377, 6.014, 21.622], [2.84, 0.584, 22.123], [6.162, 7.92, 23.53], [3.26, 7.857, 20.848], [9.574, 7.667, 18.75], [9.626, 5.133, 19.696], [6.482, 0.305, 21.743], [4.722, 4.136, 22.397], [5.104, 8.955, 16.263], [3.61, 6.581, 23.922], [2.98, 4.117, 21.337], [10.144, 6.193, 17.367], [9.134, 8.4, 13.875], [8.645, 9.307, 22.821], [9.989, 0.841, 22.265], [2.161, 2.29, 17.669], [9.001, 2.437, 24.499], [7.75, 5.222, 16.407], [1.937, 5.676, 21.888], [4.557, 1.327, 22.946], [8.79, 0.751, 18.301], [7.766, 4.752, 13.725], [8.278, 0.965, 23.381], [10.449, 1.08, 17.086], [10.269, 9.377, 21.62], [8.403, 4.092, 23.595], [7.514, 8.129, 15.095], [9.565, 9.273, 17.489], [1.667, 0.946, 20.398], [2.56, 7.708, 22.678], [1.555, 9.64, 22.426], [4.0, 0.184, 16.094], [0.931, 6.654, 15.804], [6.836, 9.704, 15.802], [3.09, 6.832, 15.519], [7.546, 6.026, 14.917], [4.56, 6.75, 17.955], [1.794, 7.51, 13.203], [4.642, 7.298, 16.251], [2.293, 10.144, 15.093], [7.045, 10.321, 17.536], [10.48, 3.769, 17.55], [5.569, 2.322, 14.455], [4.996, 4.025, 13.48], [1.451, 7.93, 17.303], [0.77, 5.029, 18.748], [2.206, 5.386, 17.725], [6.991, 1.971, 13.197], [3.929, 5.473, 14.607], [3.738, 5.962, 12.849], [4.146, 10.468, 20.39], [6.222, 2.94, 15.863], [1.889, 9.276, 13.514], [8.194, 3.432, 12.724]]}, "structure_after_r2SCAN": {"cell_angstrom": [10.5, 10.5, 30.0], "elements": "Si O O Si Si Si Si O O Si Si O Si O O O O O O Si O O Si O O O O Si O Si O Si O O O O O O Si O O O Si O Si O Si Si O Si O Si Si O O Si O O O O O O O Si O Si O O O O O O O O O O Hf O O O O O O Hf Hf O Hf Hf Hf Hf O Hf O O Hf Hf Hf O O O O O O Hf Hf O O O O O O O Hf O O Hf O O O O O Hf O Hf O O O O O O O Hf O Hf O Hf Hf O O O Hf O Hf Hf Al O Ti O O Al O O O Ti O O Al O O Al O O O Al Al", "tags": "111001111100101010001101100110101000101010111000011100101001101101110101111211211211111112111211211121221121112122111221211122121221121121112211111111111111111111111", "positions_angstrom": [[10.282, 0.161, 11.42], [4.603, 4.692, 10.717], [3.542, 7.808, 10.917], [3.596, 3.694, 6.84], [5.059, 10.08, 8.66], [0.923, 2.513, 16.87], [2.484, 2.987, 14.534], [0.385, 9.682, 12.598], [8.443, 10.493, 14.563], [2.663, 6.888, 11.882], [6.963, 6.134, 8.427], [6.933, 4.547, 8.718], [8.474, 1.15, 13.41], [4.485, 0.013, 5.45], [6.898, 4.48, 19.005], [4.47, 0.942, 7.964], [0.848, 1.346, 11.229], [0.477, 1.61, 8.107], [4.698, 9.013, 7.512], [1.615, 8.083, 7.299], [2.602, 4.585, 14.734], [10.172, 5.734, 9.602], [4.222, 6.594, 6.793], [9.475, 2.406, 13.439], [8.036, 3.643, 10.984], [10.227, 4.294, 7.449], [6.672, 10.283, 8.827], [4.33, 9.135, 11.423], [2.391, 2.476, 13.033], [5.058, 1.201, 6.447], [9.689, 6.654, 14.555], [3.952, 9.093, 6.048], [10.002, 10.237, 9.898], [4.401, 7.62, 5.512], [2.312, 8.982, 6.09], [0.42, 6.954, 7.226], [1.894, 5.983, 10.833], [8.428, 6.353, 7.725], [4.335, 3.309, 9.895], [5.656, 6.439, 7.535], [8.317, 7.843, 12.132], [4.059, 3.789, 8.388], [1.766, 2.6, 11.575], [3.125, 2.549, 10.649], [7.221, 3.245, 9.663], [4.502, 2.638, 5.996], [7.608, 0.792, 7.928], [0.862, 3.185, 7.924], [8.03, 2.126, 8.799], [6.933, 7.494, 11.357], [5.823, 0.548, 14.905], [0.824, 4.901, 10.375], [9.959, 5.845, 7.966], [2.048, 3.235, 6.824], [8.779, 0.372, 12.009], [10.395, 0.1, 8.361], [6.97, 7.105, 9.765], [1.39, 3.783, 9.351], [3.802, 5.15, 6.192], [4.348, 10.036, 10.085], [3.472, 9.722, 12.646], [8.996, 0.065, 7.498], [1.122, 2.608, 15.278], [5.092, 5.155, 12.15], [0.916, 9.347, 8.1], [3.926, 5.322, 18.098], [5.766, 2.554, 10.008], [5.88, 8.701, 11.702], [6.688, 1.162, 6.612], [0.728, 3.906, 11.658], [2.917, 7.122, 7.708], [6.321, 6.152, 12.062], [4.249, 5.342, 19.704], [1.692, 3.819, 19.863], [7.953, 6.801, 18.574], [7.107, 0.271, 24.435], [6.236, 6.367, 19.581], [8.57, 9.966, 19.714], [9.037, 6.047, 22.795], [8.195, 2.672, 17.562], [9.848, 1.92, 19.542], [10.301, 4.007, 22.054], [5.602, 6.26, 15.085], [6.556, 10.128, 19.633], [8.735, 4.645, 18.009], [0.586, 8.645, 14.955], [3.348, 1.309, 18.987], [2.459, 8.233, 19.112], [0.515, 2.412, 20.99], [5.635, 5.847, 23.304], [9.488, 7.616, 20.697], [5.946, 2.303, 21.456], [4.888, 1.262, 17.593], [3.948, 9.438, 23.263], [6.192, 2.859, 17.868], [10.7, 5.916, 21.43], [7.974, 7.625, 22.089], [1.177, 6.688, 19.503], [6.724, 1.704, 19.57], [3.83, 2.187, 15.055], [7.02, 4.848, 24.279], [2.867, 10.019, 17.761], [0.74, 7.548, 22.559], [5.867, 9.89, 23.244], [1.063, 9.79, 16.6], [6.564, 8.259, 20.411], [7.781, 2.714, 22.345], [0.801, 9.155, 19.575], [4.727, 4.187, 17.343], [4.375, 2.693, 20.092], [2.359, 2.51, 22.18], [6.636, 6.013, 21.5], [3.112, 0.582, 22.007], [6.433, 7.918, 23.415], [3.511, 7.884, 20.719], [9.792, 7.7, 18.644], [9.866, 5.114, 19.608], [6.753, 0.303, 21.628], [4.993, 4.134, 22.282], [5.231, 9.046, 16.141], [3.881, 6.578, 23.807], [3.247, 4.111, 21.236], [10.293, 6.203, 17.248], [9.253, 8.474, 13.804], [8.916, 9.304, 22.706], [10.26, 0.839, 22.15], [2.346, 2.226, 17.521], [9.272, 2.434, 24.384], [7.861, 5.28, 16.343], [2.208, 5.673, 21.772], [4.828, 1.324, 22.831], [8.96, 0.783, 18.201], [7.889, 4.848, 13.647], [8.549, 0.963, 23.265], [10.599, 1.103, 16.971], [10.546, 9.371, 21.512], [8.674, 4.09, 23.48], [7.631, 8.202, 15.01], [9.736, 9.298, 17.381], [1.919, 0.943, 20.303], [2.831, 7.706, 22.562], [1.826, 9.637, 22.311], [4.126, 0.282, 16.006], [1.054, 6.682, 15.699], [6.953, 9.783, 15.708], [3.199, 6.948, 15.387], [7.655, 6.104, 14.864], [4.674, 6.852, 17.854], [1.801, 7.543, 13.046], [4.745, 7.4, 16.14], [2.402, 10.249, 15.043], [7.195, 10.348, 17.448], [10.685, 3.782, 17.501], [5.688, 2.414, 14.385], [5.08, 4.126, 13.412], [1.572, 7.938, 17.205], [0.997, 5.012, 18.663], [2.401, 5.397, 17.607], [7.102, 2.062, 13.131], [4.034, 5.567, 14.507], [3.813, 6.048, 12.75], [4.416, 10.517, 20.278], [6.409, 3.006, 15.765], [1.945, 9.291, 13.516], [8.306, 3.504, 12.687]]}, "run_times": ["melt and quench of 2 cells with the learned potential PET-MAD, 64 runs (165 atoms): 2,324 to 6,083 s each on 4 vCPUs (AMD EPYC, Intel Xeon).", "r²SCAN relaxation, 128 runs (165 atoms): 109 to 715 s each on 16 vCPUs (AMD EPYC, Intel Xeon).", "HSE06 single point, 4 runs (165 atoms): 461 to 932 s each on 16 vCPUs (AMD EPYC, Intel Xeon)."]}